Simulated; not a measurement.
{"formula": "PtRhF6", "space_group": "C2", "property": "orbital make-up of the electronic states", "method": {"name": "r²SCAN, with Löwdin's projections of the states", "program": "our DFT code", "known_error": "In our tests on 61 crystals, our DFT code and VASP agreed within 0.05 eV on a centre and 1 point on a share nine times in ten, but another choice of orbitals often changes a share by 10 to 60% of itself, and typically moves a centre by 0.1 eV, or by 0.3 for an early metal's d and 0.7 for a metal's p."}, "notes": ["Our DFT code projects the states on free atoms' orbitals, made orthogonal by Löwdin's method, and our own script averages over energy, so counts and shares are approximate.", "A shell's centre is the mean energy of the middle 80% of its filled states, over all its element's atoms, and its marks are the means around their 10% and 90% points. Its count includes its share of the bonds, so a formally empty shell has one too.", "What a shell has below the lowest energy that is counted, as in the 2s bands of N, O and F, is left out, so its count can be short.", "Energies are from the valence-band top, and states are counted down to −12 eV. A shell may have gaps between its marks, so its centre is a mean and needn't be a level. Weight in a distant band can pull a mark far out, and the centre too.", "The shares of the highest filled and the lowest empty state are means over any states that are degenerate with them. Those within 0.3 eV can differ, since a flatter band nearby can outweigh that state.", "The rest of the states lies in shells that aren't named, such as most elements' outer s, or in no orbital, as between the atoms. Most metals' empty p shells aren't projected on, so their neighbours' counts and shares take in part of that weight.", "These states are calculated without spin–orbit coupling, which would split Pt 5d.", "The remaining notes are on the crystal's structure and ground state.", "The magnetic orders were compared without spin–orbit coupling, which is strong on Pt, and can change which is lowest.", "r²SCAN can choose the wrong magnetic order, or give one to a crystal that really has none."], "caution": "The crystal's structure or ground state is in some doubt; see the notes after the results.", "structure": {"cell": {"a": 4.965, "b": 8.363, "c": 4.716, "beta": 94.36}, "sites": [["Pt", "2a", 0, 0, 0], ["Rh", "2b", 0, 0.6687, 0.5], ["F", "4c", 0.1463, 0.5045, 0.2641], ["F", "4c", 0.1578, 0.1741, 0.2512], ["F", "4c", 0.1701, 0.8318, 0.2514]], "relaxed_in": "r²SCAN", "starting_structure": "a calculated one from the Alexandria database"}, "values": {"filled_shells": {"Pt 5d": {"electrons_per_atom": 7.8, "centre_eV": -3.16, "lower_mark_eV": -7.4, "upper_mark_eV": -1.0}, "Rh 4d": {"electrons_per_atom": 7.0, "centre_eV": -2.44, "lower_mark_eV": -7.0, "upper_mark_eV": -0.6}, "F 2p": {"electrons_per_atom": 5.5, "centre_eV": -5.21, "lower_mark_eV": -7.4, "upper_mark_eV": -2.6}}, "shares_within_0.3_eV_of_the_valence_band_top_percent": {"Pt 5d": 35, "F 2p": 32, "Rh 4d": 28, "the rest": 5}, "shares_within_0.3_eV_of_the_conduction_band_bottom_percent": {"Pt 5d": 45, "Rh 4d": 26, "F 2p": 22, "the rest": 7}, "shares_of_the_highest_filled_state_percent": {"Pt 5d": 39, "F 2p": 35, "Rh 4d": 22, "the rest": 4}, "shares_of_the_lowest_empty_state_percent": {"Pt 5d": 48, "Rh 4d": 27, "F 2p": 19, "the rest": 7}}, "ground_state": {"method": "r²SCAN", "program": "our DFT code", "energy_above_hull_meV_per_atom": 37, "magnetic_order": "antiferromagnetic", "kind_of_order_is_decided_in_this_method": false}, "notes_on_the_results": {"notes": ["The remaining notes are on the crystal's structure and ground state.", "The crystal's relaxation began in space group P312 with 8 atoms in the primitive cell, and didn't keep that symmetry.", "The magnetic order is undecided, since the states that were compared may fill their orbitals differently.", "Against the structure on which the magnetic orders were first compared, the lowest one's relaxation strains the crystal by up to 4.7% and shifts atoms by up to 0.09 Å.", "Without a U, the gap in r²SCAN of a compound with moments on an open d shell can be several times too narrow."]}, "run_times": {"this_property": ["Our DFT code, r²SCAN single point with density of states (16 atoms, 175 k-points, 972-point k-mesh for the density of states, spin-polarised): 70 s on 16 vCPUs (AMD EPYC)."]}}